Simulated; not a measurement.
{"formula": "Cu2In2Se3S", "space_group": "C2", "property": "point defect", "of": {"defect": "F on S's site"}, "method": {"name": "r²SCAN supercell at one k-point, searched from several starting structures in PBEsol, corrected for its size, and set against HSE06's band edges", "program": "VASP 6.6.1, with our DFT code for the band edges and the permittivity, and pydefect 0.10.1 for the correction", "known_error": "Twenty donors' levels were 0.15 eV from measured ones on average, but the seven deeper than 0.1 eV were 0.4 off and the worst 1.4; formation energies were 0.5 eV off for Schottky and Frenkel pairs, nearly all in halides, and a like calculation of neutral oxygen vacancies was 0.8 eV off."}, "notes": ["F₂ is taken as no richer than at 1000 K and 1 bar, and all else is at 0 K.", "The remaining notes are on the crystal's structure and ground state.", "r²SCAN puts Cu's and Ag's filled d levels too high, so such a compound's gap is typically 0.6 to 1.1 eV too narrow, and can close."], "caution": "Some of these results are doubtful; see the notes after them.", "structure": {"cell": {"a": 12.878, "b": 5.727, "c": 5.736, "beta": 116.42}, "sites": [["Cu", "4c", 0.118, 0, 0.8516], ["In", "4c", 0.1237, 0.4808, 0.3776], ["Se", "2a", 0, 0.7674, 0], ["Se", "4c", 0.2502, 0.2362, 0.2175], ["S", "2b", 0, 0.215, 0.5]], "relaxed_in": "r²SCAN", "starting_structure": "a calculated one, made by putting other elements into a structure from the Materials Project or the Crystallography Open Database and relaxing it with the learned potential PET-OMat"}, "values": {"host_band_gap_eV": 0.88, "stable_charges": [1, 0], "transition_levels": [{"charges": "+1/0", "above_valence_band_eV": 0.87, "below_conduction_band_eV": 0.01, "kind": "shallow donor"}], "formation_energy_with_fermi_level_at_valence_band_top_eV": {"+1": 0.56, "0": 1.43, "-1": 2.43}, "formation_energy_with_fermi_level_in_mid_gap_eV": 1.0, "growth_for_these_energies": {"favours_the_defect": "most", "chemical_potentials_from_elements_at_0_K_eV": {"F": -3.58, "S": -1.04}, "in_equilibrium_with": ["elemental Cu", "solid CuInS₂ from the Materials Project", "solid CuInSe₂ from the Materials Project", "solid InF₃ from the Materials Project", "solid InSe from the Materials Project"]}}, "ground_state": {"method": "r²SCAN", "program": "our DFT code", "energy_above_hull_meV_per_atom": 2, "magnetic_order": "none"}, "notes_on_the_results": {"notes": ["Charges from +1 to −1 were calculated, in a supercell of 48 atoms whose images lie 10.7 Å apart. There, at one mean-value k-point, away from Γ, VASP relaxed eleven defect structures with PBEsol, and then, with r²SCAN, the best at each charge that the defect held. A relaxation stops, often at its first step in the second functional, once it is predicted to gain under 4 meV more in the first or 8 meV in the second, and that gain is counted. One that runs out of steps may have up to 50 meV left. The size correction (after Kumagai and Oba) uses a static permittivity of 12.3 to 13.2 by axis, from our DFT code's perturbation theory with r²SCAN. That functional gives this crystal a direct gap of only 0.15 eV, so the permittivity is a rough one, from a coarse k-mesh that avoids the points of high symmetry.", "Aligned by the mean electrostatic potential, HSE06's valence-band top lies 0.60 eV below r²SCAN's, and its conduction-band bottom 0.12 eV above r²SCAN's, whose gap is 0.16 eV with the supercell's settings. Unless it is said below, a deep level stays put while those edges move, so its depth changes by that edge's shift.", "The level (+1/0) is shallow: no deeper state of its electron was found by a search that began in PBEsol, and a hydrogen-like model with a calculated band mass of 0.084 free-electron masses binds it by under 0.01 eV. No negative state was found to be stable in the gap (though the crossing (+1/−1) lies only 0.05 eV inside the conduction band).", "At a charge of +1, it has 2 In at 2.17 Å, where S had 2 Cu at 2.27 Å and 2 In at 2.52 Å (of which 2 Cu are now 3.48 to 3.56 Å away), and lies 0.8 Å off the site, and 2 Cu atoms have moved 0.7 Å away from the defect's site.", "At a charge of −1 it or the atoms near it can rearrange, but the best such structure that was found misses being stable by 0.12 eV where it comes nearest: it has 2 Cu at 2.19 to 2.25 Å and 1 In at 2.25 Å, where S had 2 Cu at 2.27 Å and 2 In at 2.52 Å (of which 1 In is now 3.15 Å away), and lies 1.1 Å off the site.", "These energies put the crystal 2 meV per atom above its competing phases of other formulas, which is within the functional's error, so it is taken as level with them, which narrows the chemical potentials' range or fixes them.", "With so narrow a gap in r²SCAN the bands are far from parabolic, so the band mass is rough, and so is a shallow level's depth. Only the nearest neighbours are listed, so longer bonds may be left out."]}, "run_times": {"this_property": ["Our DFT code, r²SCAN single point (8 atoms, 48 k-points): 13 s on 4 vCPUs (AMD EPYC).", "Our DFT code, HSE06 single point, 2 runs (8 atoms, 75 k-points): 71 s to 1.7 min each on 16 vCPUs (AMD EPYC).", "Our DFT code, HSE06 single point with band energies (8 atoms, 75 k-points, bands at 5 k-points): 98 s on 16 vCPUs (AMD EPYC).", "Our DFT code, r²SCAN single point with band energies (8 atoms, 5×5×5 k-mesh, bands at 4 k-points): 17 s on 4 vCPUs (AMD EPYC).", "Our DFT code, r²SCAN DFPT permittivity and Born charges with their ground state (8 atoms, 50 k-points): 2.9 min on 16 vCPUs (AMD EPYC).", "Our DFT code, r²SCAN DFPT Γ-point phonons with their ground state (8 atoms, 50 k-points): 15 min on 16 vCPUs (AMD EPYC).", "pydefect, finite-size charge corrections, 10 runs: 2 to 5 s each on 4 vCPUs, summing to 25 s.", "Its runs, timed or not, include those on the perfect crystal, and any on an element, but not those behind its hull of competing phases."]}}